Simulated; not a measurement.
{"formula": "InAl2N3", "space_group": "Cc", "property": "phonon spectrum", "method": {"name": "harmonic phonons by finite displacements in r²SCAN", "program": "The DFT code for the forces and phonopy 4.13 for the interpolation, with our own scripts for the force constants and sums", "known_error": "In our tests of r²SCAN on insulators without moments, the highest optical frequency at Γ, without any longitudinal shift, was typically 1.3% from the measured one (91 crystals) and the entropy at 298 K 1.2% (62), with nine in ten within about 6 and 4%, but one soft polar mode was 30% too low."}, "notes": ["The force constants are from frozen waves at 6 distinct wavevectors, on a superlattice that is at least 11 Å across.", "The LO–TO splitting is from Born charges and ε∞ found by perturbation theory with r²SCAN.", "The optical frequencies at Γ are without the shift of the longitudinal modes.", "The sums over the modes are given whether or not the crystal survives to each temperature, and leave out anharmonicity and thermal expansion.", "An instability between the calculated wavevectors could be missed, as could a weak one to a uniform strain.", "The Debye temperature is that of a Debye spectrum with the same mean frequency, and can lie far from the usual one, which rests on the sound waves.", "The dispersion's lines are in the reciprocal axes of the conventional cell, and run from Γ up to the wave that doubles the primitive cell. A point with * is interpolated, which is least sure for the lowest branches, and can make a real mode imaginary. At ζ = 0 the longitudinal modes have their shift for that direction.", "Wavevectors q are in the reciprocal axes of the conventional cell. After ≡ comes the shortest equivalent one.", "The remaining notes are on the crystal's structure and ground state.", "The gap in r²SCAN is typically 20 to 30% too narrow, by our tests."], "structure": {"cell": {"a": 5.59, "b": 9.73, "c": 5.554, "beta": 108.9}, "sites": [["In", "4a", 0, 0.0875, 0], ["Al", "4a", 0.0003, 0.4175, 0.9971], ["Al", "4a", 0.4979, 0.2444, 0.9965], ["N", "4a", 0.3524, 0.3987, 0.0962], ["N", "4a", 0.3589, 0.2309, 0.6312], ["N", "4a", 0.407, 0.0811, 0.1343]], "relaxed_in": "r²SCAN", "starting_structure": "a calculated one from the Alexandria database"}, "values": {"has_imaginary_modes": false, "highest_frequency_cm-1": 834, "optical_frequencies_at_gamma_cm-1": [121, 135, 159, 191, 239, 244, 291, 311, 354, 355, 428, 442, 452, 458, 504, 534, 553, 570, 574, 575, 590, 606, 622, 628, 634, 647, 668, 671, 682, 687, 692, 734, 737], "highest_longitudinal_frequency_at_gamma_cm-1": 834, "frequencies_at_zone_boundary_cm-1": {"q = (1, 0, 0) ≡ (0, 1, 0)": [94, 112, 123, 125, 151, 156, 222, 227, 269, 293, 297, 337, 368, 371, 419, 428, 478, 503, 539, 545, 567, 570, 594, 601, 608, 623, 631, 652, 662, 666, 666, 688, 707, 723, 778, 784], "q = (0, 0, 1/2)": [99, 99, 108, 108, 154, 154, 266, 266, 283, 283, 319, 319, 348, 348, 429, 429, 480, 480, 541, 541, 578, 578, 593, 593, 618, 618, 637, 637, 668, 668, 685, 685, 735, 735, 760, 760], "q = (1/2, 1/2, 0)": [100, 125, 141, 147, 155, 162, 214, 243, 302, 305, 324, 334, 349, 370, 406, 434, 448, 467, 532, 557, 565, 569, 588, 602, 624, 637, 644, 651, 662, 675, 686, 690, 695, 726, 766, 791], "q = (1/2, 1/2, 1/2)": [114, 119, 126, 130, 149, 161, 232, 259, 279, 281, 306, 340, 355, 368, 387, 418, 482, 488, 539, 545, 559, 575, 590, 601, 609, 634, 637, 645, 662, 673, 684, 698, 705, 727, 762, 784], "q = (1, 0, 1/2) ≡ (0, 1, 1/2)": [119, 119, 144, 144, 166, 166, 261, 261, 293, 293, 317, 317, 371, 371, 412, 412, 437, 437, 538, 538, 569, 569, 601, 601, 623, 623, 645, 645, 674, 674, 699, 699, 730, 730, 762, 762]}, "dispersion_cm-1": {"(ζ, 0, 0)": {"ζ = 0": [0, 0, 0, 121, 135, 159, 191, 243, 244, 291, 311, 355, 358, 430, 442, 452, 458, 504, 534, 553, 570, 574, 575, 594, 622, 628, 632, 646, 666, 671, 682, 686, 692, 702, 734, 830], "ζ = 1/2*": [94, 104, 143, 145, 156, 170, 210, 242, 302, 310, 323, 333, 369, 373, 398, 435, 436, 470, 532, 556, 567, 569, 592, 596, 625, 640, 640, 649, 663, 669, 685, 688, 710, 729, 758, 792], "ζ = 1": [94, 112, 123, 125, 151, 156, 222, 227, 269, 293, 297, 337, 368, 371, 419, 428, 478, 503, 539, 545, 567, 570, 594, 601, 608, 623, 631, 652, 662, 666, 666, 688, 707, 723, 778, 784]}, "(0, ζ, 0)": {"ζ = 0": [0, 0, 0, 121, 135, 159, 191, 239, 250, 291, 311, 354, 355, 428, 444, 452, 458, 505, 534, 556, 574, 574, 584, 590, 606, 624, 634, 647, 661, 668, 682, 687, 690, 721, 737, 826], "ζ = 1/2*": [58, 89, 121, 127, 147, 152, 206, 230, 237, 288, 310, 322, 374, 404, 437, 441, 472, 501, 535, 554, 567, 574, 592, 595, 604, 623, 635, 649, 658, 669, 671, 688, 701, 722, 749, 813], "ζ = 1": [94, 112, 123, 125, 151, 156, 222, 227, 269, 293, 297, 337, 368, 371, 419, 428, 478, 503, 539, 545, 567, 570, 594, 601, 608, 623, 631, 652, 662, 666, 666, 688, 707, 723, 778, 784]}, "(0, 0, ζ)": {"ζ = 0": [0, 0, 0, 121, 135, 159, 194, 239, 244, 291, 311, 355, 355, 429, 442, 452, 458, 504, 550, 553, 570, 574, 575, 594, 620, 622, 628, 644, 667, 671, 682, 687, 692, 734, 737, 800], "ζ = 1/4*": [61, 63, 116, 120, 132, 157, 220, 249, 255, 295, 306, 336, 337, 425, 429, 456, 467, 476, 543, 548, 575, 576, 581, 595, 618, 622, 631, 644, 667, 670, 685, 686, 715, 736, 737, 789], "ζ = 1/2": [99, 99, 108, 108, 154, 154, 266, 266, 283, 283, 319, 319, 348, 348, 429, 429, 480, 480, 541, 541, 578, 578, 593, 593, 618, 618, 637, 637, 668, 668, 685, 685, 735, 735, 760, 760]}}, "density_of_states": {"bin_width_cm-1": 50, "percent_of_modes": [0, 2, 10, 5, 4, 7, 7, 4, 6, 5, 4, 11, 12, 12, 6, 4, 1]}, "mean_frequency_cm-1": 462, "mean_frequency_by_element_cm-1": {"In": 169, "Al": 424, "N": 585}, "debye_temperature_of_the_mean_frequency_K": 886, "widest_gap_cm-1": 26, "branch_groups": [{"branches": 6, "range_cm-1": [0, 173], "kinetic_energy_percent": {"In": 84}}, {"branches": 12, "range_cm-1": [191, 505], "kinetic_energy_percent": {"Al": 71, "N": 23}}, {"branches": 18, "range_cm-1": [531, 834], "kinetic_energy_percent": {"N": 82, "Al": 17}}], "zero_point_energy_meV_per_atom": 85.9, "vibrational_free_energy_meV_per_atom": {"50 K": 86, "100 K": 85, "200 K": 79, "298 K": 68, "600 K": 2, "1000 K": -139}, "vibrational_entropy_J_per_K_mol_atoms": {"50 K": 0.6, "100 K": 2.8, "200 K": 8.2, "298 K": 13.9, "600 K": 27.6, "1000 K": 39.5}, "isochoric_heat_capacity_J_per_K_mol_atoms": {"50 K": 1.6, "100 K": 4.9, "200 K": 11.6, "298 K": 16.5, "600 K": 22.2, "1000 K": 23.9}, "isochoric_specific_heat_at_298_K_J_per_g_K": 0.469, "mean_on_site_force_constant_N_per_m": {"In": 269, "Al": 327, "N": 301}, "rms_displacement_along_one_axis_at_298_K_Å": {"In": 0.063, "Al": 0.059, "N": 0.064}, "rms_displacement_along_one_axis_at_0_K_Å": {"In": 0.033, "Al": 0.042, "N": 0.049}, "rms_displacement_by_axis_at_298_K_Å": {"In": {"a": 0.063, "b": 0.062, "c": 0.064}, "Al": {"a": 0.059, "b": 0.058, "c": 0.06}, "N": {"a": 0.064, "b": 0.063, "c": 0.065}}}, "ground_state": {"method": "r²SCAN", "program": "dft", "energy_above_hull_meV_per_atom": 50, "magnetic_order": "none"}, "notes_on_the_results": {"notes": ["The zone's boundary is listed only where a wave doubles the cell. The softest mode there has 84% of its kinetic energy on In. In moves furthest.", "The remaining notes are on the crystal's structure and ground state.", "Another structure of this formula, one from the Materials Project in space group Cmc2_1, lies 42 meV per atom below the crystal."]}, "run_times": {"this_property": ["r²SCAN single point (12 atoms, 192 k-points): 42 s on 4 vCPUs (Intel Xeon).", "r²SCAN single point, 162 runs: from 4 s (12 atoms, 192 k-points) to 16 s (24 atoms, 96 k-points) on 16 vCPUs, summing to 30 min.", "r²SCAN DFPT permittivity and Born charges with their ground state (12 atoms, 5×5×5 k-mesh, further k-points of its own for the field's response): 21 s on 16 vCPUs (AMD EPYC).", "phonopy, phonon spectrum and thermal properties from given force constants (12 atoms): 7 s on 4 vCPUs (AMD EPYC).", "phonopy, phonon density of states from given force constants (12 atoms): 4 s on 4 vCPUs (AMD EPYC).", "phonopy, phonon dispersion from given force constants (12 atoms): 2 s on 4 vCPUs (AMD EPYC).", "Together these used 8.1 vCPU-hours."]}}